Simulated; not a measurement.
{"material": "amorphous SiO₂/largely crystalline HfO₂ with an oxide layer of 75% Ag and 25% B", "family": "dipole layers between amorphous silica and largely crystalline hafnia", "design": {"dopant": "B", "codopant": "Ag", "share": 75}, "added_cations_1e14_per_cm2": {"Ag": 5.44, "B": 1.81}, "method": "Learned potentials made this structure. NEP89 quenched the two films, and PET-MAD relaxed them, and then, with every mass set to 25 u, melted the middle of the stack at 5000 K, held it at 3200 K for 4.5 ps, cooled it to 1400 K in 9 ps and then to 100 K, and relaxed it. r²SCAN at 500 eV (PAW, Γ point, dipole correction) then relaxed it for up to 12 steps, towards 0.12 eV/Å. Atoms tagged 0 stayed where the potentials put them, and those tagged 2 moved as one body. The undoped stacks' and crystalline oxides' values were calculated beforehand in the DFT code, with the same PAW files. A threshold shift is the vacuum step of a blank, which is the same stack with a layer of HfO₂, less this stack's.", "check_against_measurements": "This method missed its check: for six elements, differences between mean shifts were 0.32 V off, where 0.25 was allowed and predicting no change gives 0.44. That supports a large change's direction, and not its size. The other quantities are unchecked. No measured shift was compared for Ag. No measured shift was compared for B.", "limits": "There is no silicon channel, gate metal or fixed charge, and the layer was put at the interface by hand. The potentials have no explicit long-range electrostatics. PET-MAD's energies favour large dipoles more than r²SCAN's do, so it probably exaggerates differences between layers. The slab's free faces can set its gap. The melt's height is fixed by an assumed volume for each oxide, which the added thickness mostly repeats.", "note": "This is one small glass. Its step scatters from glass to glass by 0.6 to 1.2 V, depending on the layer, so only the mean of many is a prediction. A state's shares are as the DFT code divides it among the atoms, and another division would give other shares.", "zero_of_the_shifts": "The blank only adds HfO₂ to HfO₂, which should shift nothing, yet its vacuum step lies 0.26 ± 0.05 V from that of the stack with no layer, for an unknown cause. So the zero of these shifts is unsure by about that much, and those from the blank were mostly more negative than the measured ones.", "threshold_shift_of_all_cells_V": {"mean": -0.777, "standard_error": 0.094, "cells": 124, "mean_from_the_stack_with_no_layer": -0.51}, "r2SCAN": {"vacuum_step_hafnia_less_silica_eV": -1.522, "slab_gap_eV": 2.662, "highest_filled_state_shares": {"O": 0.41, "Si": 0.01, "Hf": 0.02, "Ag": 0.56, "B": 0.0}, "lowest_empty_state_shares": {"O": 0.42, "Si": 0.02, "Hf": 0.07, "Ag": 0.48, "B": 0.01}, "threshold_shift_V": -0.307, "largest_force_left_eV_per_angstrom": 0.096, "dopants": {"Ag": {"effective_coordination_number": 3.28, "oxygen_bond_angstrom": 2.35, "share_of_its_oxygens_on_Si": 0.47, "share_of_its_oxygens_on_Hf": 0.58}, "B": {"effective_coordination_number": 2.96, "oxygen_bond_angstrom": 1.378, "share_of_its_oxygens_on_Si": 0.0, "share_of_its_oxygens_on_Hf": 1.0}}, "Si_O_Si_bridges": 44, "oxygens_on_one_Si": 8, "O_O_bonds": 0}, "structure_from_the_learned_potentials": {"cell_angstrom": [10.5, 10.5, 28.0], "elements": "O O Si O O Si O O O O Si Si O Si O O Si Si Si O Si O O O Si Si O O O O Si Si O O O O Si O O O O O Si O Si Si O Si O O O O Si O O O O O O O O Si O Si Si Si O O Si O O O O O Hf O O O O O O Hf Hf Hf Hf O Hf Hf O O O O O O O Hf O Hf O O O O O O Hf O Hf Hf O O Hf O Hf O O O O O Hf Hf Hf O O Hf O O O Hf O O O Hf Hf O O Hf O O O O Hf Hf O O Ag O Ag O Ag B Ag O O O Ag O Ag B", "tags": "10011100110111100111001010010100011010000001010000110001011001111111010121122121211112211111222221211221122211222122111111112222111221221211222211111111111111", "positions_angstrom": [[10.38, 5.792, 10.535], [4.109, 6.675, 7.147], [1.584, 4.051, 7.67], [8.275, 1.467, 11.191], [7.559, 5.686, 10.473], [1.494, 5.74, 10.303], [2.352, 7.379, 5.394], [8.678, 5.124, 7.287], [3.91, 1.842, 9.773], [8.908, 3.296, 9.4], [1.629, 8.667, 6.114], [8.946, 5.661, 11.358], [0.822, 9.332, 10.208], [2.005, 8.629, 9.296], [6.789, 9.61, 18.53], [1.655, 8.47, 7.74], [7.398, 9.168, 8.203], [3.288, 8.418, 13.313], [7.497, 0.061, 10.984], [4.182, 4.467, 13.283], [3.836, 0.393, 5.972], [2.869, 3.189, 7.202], [4.156, 7.086, 13.017], [0.127, 3.354, 7.506], [3.902, 5.655, 12.255], [7.943, 5.652, 5.923], [7.91, 9.407, 5.103], [2.158, 7.089, 9.736], [6.96, 10.434, 7.283], [4.11, 9.837, 13.366], [5.672, 6.67, 7.567], [6.789, 10.482, 5.662], [5.194, 10.15, 5.422], [3.247, 9.659, 9.499], [3.119, 1.775, 14.257], [5.534, 3.272, 6.328], [1.212, 9.671, 11.772], [0.074, 8.82, 5.626], [6.182, 8.06, 8.262], [6.534, 6.389, 6.235], [7.602, 4.289, 5.051], [2.514, 9.981, 5.72], [3.943, 3.288, 5.973], [1.596, 1.192, 8.755], [9.007, 8.393, 5.829], [3.52, 0.832, 13.023], [3.984, 0.674, 7.577], [2.973, 6.073, 6.141], [8.116, 2.613, 6.954], [3.692, 1.853, 5.218], [0.132, 2.299, 11.408], [1.763, 4.513, 9.246], [9.042, 3.619, 7.802], [3.614, 4.779, 5.319], [7.008, 1.477, 5.018], [4.936, 5.65, 10.996], [8.846, 6.849, 5.276], [2.37, 5.425, 11.655], [4.61, 1.748, 12.217], [8.65, 8.45, 7.427], [5.913, 5.393, 8.535], [3.077, 0.712, 8.9], [6.05, 0.584, 10.477], [9.193, 2.795, 10.963], [5.21, 1.943, 10.719], [6.121, 4.993, 10.116], [8.862, 4.108, 11.92], [5.992, 3.356, 10.399], [7.038, 2.917, 5.788], [7.99, 9.706, 9.632], [1.665, 5.462, 6.892], [7.593, 9.636, 12.3], [0.384, 5.999, 22.976], [9.669, 9.342, 15.182], [2.558, 4.27, 18.874], [8.025, 7.741, 20.967], [5.304, 0.745, 21.162], [1.403, 2.676, 18.728], [8.069, 2.489, 22.921], [8.022, 7.152, 14.964], [0.379, 2.5, 22.981], [7.873, 7.846, 18.87], [2.65, 7.64, 18.754], [10.474, 2.334, 17.308], [10.18, 9.548, 17.072], [0.377, 9.502, 22.982], [6.777, 4.24, 22.549], [1.85, 6.952, 15.905], [6.12, 7.009, 18.413], [9.066, 0.809, 17.193], [6.031, 4.662, 18.311], [4.169, 1.024, 17.284], [8.025, 4.238, 20.963], [8.069, 9.486, 22.927], [5.304, 4.245, 21.159], [1.527, 7.751, 22.553], [0.054, 0.747, 21.165], [2.775, 0.877, 18.699], [2.775, 7.756, 20.966], [1.133, 0.446, 17.576], [10.363, 9.598, 12.602], [8.025, 0.737, 20.969], [5.304, 7.748, 21.161], [6.846, 2.293, 18.374], [3.419, 3.655, 14.958], [0.052, 7.75, 21.166], [4.189, 2.496, 21.448], [6.775, 7.741, 22.552], [2.423, 8.308, 14.661], [3.521, 7.257, 17.041], [1.525, 0.75, 22.556], [8.074, 5.985, 22.922], [9.44, 2.494, 21.45], [3.98, 2.586, 19.337], [5.628, 2.493, 22.976], [2.82, 9.502, 22.926], [0.834, 2.704, 15.608], [9.162, 3.905, 17.168], [8.88, 8.59, 13.442], [7.926, 0.677, 18.86], [8.081, 4.111, 18.774], [3.376, 3.892, 17.102], [2.221, 5.255, 15.034], [5.116, 2.783, 17.471], [2.776, 4.248, 20.963], [2.825, 6.0, 22.917], [2.822, 2.503, 22.925], [9.442, 5.994, 21.45], [10.29, 6.686, 15.599], [4.188, 5.902, 19.269], [2.216, 8.447, 12.105], [9.438, 9.497, 21.453], [6.774, 0.74, 22.553], [3.461, 9.522, 19.263], [5.632, 5.994, 22.973], [4.192, 5.997, 21.444], [1.565, 5.927, 18.731], [0.054, 4.245, 21.165], [5.382, 3.508, 15.611], [9.303, 9.468, 19.216], [1.53, 4.248, 22.551], [4.188, 9.497, 21.451], [5.627, 9.493, 22.979], [2.775, 0.754, 20.969], [4.939, 9.169, 17.206], [2.151, 0.495, 12.12], [0.474, 2.248, 13.547], [8.975, 6.849, 12.43], [10.067, 0.512, 8.932], [5.449, 5.869, 18.622], [10.141, 4.553, 14.84], [1.18, 8.266, 17.524], [8.859, 7.814, 17.127], [8.761, 5.976, 19.296], [6.708, 5.287, 15.157], [9.222, 2.463, 19.363], [2.187, 2.86, 10.979], [9.046, 7.198, 15.871]]}, "structure_after_r2SCAN": {"cell_angstrom": [10.5, 10.5, 28.0], "elements": "O O Si O O Si O O O O Si Si O Si O O Si Si Si O Si O O O Si Si O O O O Si Si O O O O Si O O O O O Si O Si Si O Si O O O O Si O O O O O O O O Si O Si Si Si O O Si O O O O O Hf O O O O O O Hf Hf Hf Hf O Hf Hf O O O O O O O Hf O Hf O O O O O O Hf O Hf Hf O O Hf O Hf O O O O O Hf Hf Hf O O Hf O O O Hf O O O Hf Hf O O Hf O O O O Hf Hf O O Ag O Ag O Ag B Ag O O O Ag O Ag B", "tags": "10011100110111100111001010010100011010000001010000110001011001111111010121122121211112211111222221211221122211222122111111112222111221221211222211111111111111", "positions_angstrom": [[10.385, 5.719, 10.477], [4.109, 6.675, 7.147], [1.584, 4.051, 7.67], [8.024, 1.507, 11.211], [7.539, 5.57, 10.462], [1.503, 5.72, 10.282], [2.352, 7.379, 5.394], [8.678, 5.124, 7.287], [3.688, 1.871, 9.766], [8.812, 3.289, 9.376], [1.629, 8.667, 6.114], [8.952, 5.571, 11.289], [0.682, 9.256, 10.153], [1.942, 8.628, 9.299], [6.14, 9.085, 18.408], [1.655, 8.47, 7.74], [7.398, 9.168, 8.203], [3.028, 8.401, 13.336], [7.292, 0.082, 10.952], [4.228, 4.6, 13.344], [3.836, 0.393, 5.972], [2.869, 3.189, 7.202], [4.016, 7.18, 12.95], [0.127, 3.354, 7.506], [3.886, 5.718, 12.239], [7.943, 5.652, 5.923], [7.91, 9.407, 5.103], [2.147, 7.093, 9.758], [6.96, 10.434, 7.283], [3.787, 9.853, 13.434], [5.672, 6.67, 7.567], [6.789, 10.482, 5.662], [5.194, 10.15, 5.422], [3.151, 9.684, 9.531], [2.716, 1.831, 14.096], [5.534, 3.272, 6.328], [0.954, 9.615, 11.729], [0.074, 8.82, 5.626], [6.182, 8.06, 8.262], [6.534, 6.389, 6.235], [7.602, 4.289, 5.051], [2.514, 9.981, 5.72], [3.943, 3.288, 5.973], [1.494, 1.077, 8.537], [9.007, 8.393, 5.829], [3.232, 0.816, 12.952], [3.984, 0.674, 7.577], [2.973, 6.073, 6.141], [8.116, 2.613, 6.954], [3.692, 1.853, 5.218], [-0.023, 2.036, 11.173], [1.805, 4.494, 9.241], [9.042, 3.619, 7.802], [3.614, 4.779, 5.319], [7.008, 1.477, 5.018], [4.942, 5.724, 11.007], [8.846, 6.849, 5.276], [2.376, 5.374, 11.634], [4.389, 1.702, 12.196], [8.65, 8.45, 7.427], [5.913, 5.393, 8.535], [2.977, 0.7, 8.839], [5.853, 0.592, 10.409], [9.07, 2.714, 10.904], [5.004, 1.939, 10.695], [6.062, 4.972, 10.111], [8.91, 4.035, 11.896], [5.804, 3.354, 10.413], [7.038, 2.917, 5.788], [7.912, 9.754, 9.637], [1.665, 5.462, 6.892], [7.314, 9.612, 12.236], [-0.286, 5.5, 22.832], [9.379, 8.944, 15.084], [1.957, 3.802, 18.702], [7.354, 7.242, 20.824], [4.634, 0.246, 21.019], [0.798, 2.241, 18.499], [7.398, 1.99, 22.778], [7.582, 6.941, 14.647], [-0.292, 2.0, 22.838], [7.261, 7.322, 18.69], [2.025, 7.12, 18.623], [9.762, 1.837, 17.203], [9.592, 9.08, 17.029], [-0.293, 9.003, 22.839], [6.106, 3.741, 22.405], [1.32, 6.696, 15.645], [5.505, 6.497, 18.222], [8.388, 0.278, 17.078], [5.387, 4.151, 18.231], [3.524, 0.554, 17.127], [7.354, 3.739, 20.82], [7.398, 8.986, 22.784], [4.633, 3.746, 21.015], [0.856, 7.252, 22.41], [-0.617, 0.248, 21.022], [2.161, 0.396, 18.558], [2.104, 7.257, 20.823], [0.483, -0.038, 17.54], [10.069, 9.597, 12.508], [7.354, 0.238, 20.826], [4.633, 7.249, 21.017], [6.179, 1.777, 18.28], [3.211, 3.624, 14.807], [-0.619, 7.251, 21.023], [3.518, 1.997, 21.304], [6.104, 7.242, 22.408], [2.206, 8.146, 14.686], [2.886, 6.671, 16.913], [0.854, 0.251, 22.413], [7.403, 5.486, 22.778], [8.769, 1.995, 21.307], [3.337, 2.112, 19.182], [4.957, 1.994, 22.832], [2.149, 9.002, 22.783], [-0.098, 2.1, 15.443], [8.481, 3.439, 17.054], [8.59, 8.466, 13.296], [7.247, 0.16, 18.73], [7.411, 3.614, 18.648], [2.853, 3.525, 16.905], [1.785, 5.011, 14.781], [4.504, 2.298, 17.325], [2.105, 3.749, 20.819], [2.154, 5.501, 22.774], [2.152, 2.004, 22.781], [8.771, 5.495, 21.306], [9.765, 6.258, 15.416], [3.573, 5.428, 19.138], [1.919, 8.392, 12.165], [8.767, 8.998, 21.31], [6.103, 0.241, 22.41], [2.83, 9.026, 19.117], [4.961, 5.495, 22.829], [3.521, 5.498, 21.301], [0.936, 5.443, 18.76], [-0.617, 3.746, 21.021], [5.041, 3.131, 15.578], [8.656, 8.951, 19.091], [0.859, 3.748, 22.408], [3.517, 8.998, 21.308], [4.956, 8.994, 22.836], [2.104, 0.255, 20.826], [4.31, 8.671, 17.026], [1.924, 0.43, 12.013], [0.011, 1.871, 13.375], [8.965, 6.802, 12.305], [9.972, 0.508, 8.906], [4.825, 5.372, 18.485], [9.547, 4.117, 14.759], [0.602, 7.771, 17.376], [8.25, 7.356, 16.919], [8.115, 5.482, 19.156], [6.395, 4.958, 14.859], [8.568, 1.959, 19.219], [1.971, 2.897, 11.079], [8.531, 6.835, 15.626]]}, "run_times": ["melt and quench of 2 cells with the learned potential PET-MAD, 64 runs (158 atoms): 3,214 to 6,331 s each on 4 vCPUs (AMD EPYC, Intel Xeon).", "r²SCAN relaxation, 126 runs (158 atoms): 135 to 856 s each on 16 vCPUs (AMD EPYC, Intel Xeon).", "HSE06 single point, 4 runs (158 atoms): 378 to 540 s each on 16 vCPUs (AMD EPYC)."]}